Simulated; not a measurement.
{"formula": "Bi2Ir2O7", "space_group": "Fd-3m", "property": "orbital make-up of the electronic states", "method": {"name": "r²SCAN, with Löwdin's projections of the states", "program": "our DFT code", "known_error": "In our tests on 61 crystals, our DFT code and VASP agreed within 0.05 eV on a centre and 1 point on a share nine times in ten, but another choice of orbitals often changes a share by 10 to 60% of itself, and typically moves a centre by 0.1 eV, or by 0.3 for an early metal's d and 0.7 for a metal's p."}, "notes": ["Our DFT code projects the states on free atoms' orbitals, made orthogonal by Löwdin's method, and our own script averages over energy, so counts and shares are approximate.", "A shell's centre is the mean energy of the middle 80% of its filled states, over all its element's atoms, and its marks are the means around their 10% and 90% points. Its count includes its share of the bonds, so a formally empty shell has one too.", "What a shell has below the lowest energy that is counted, as in the 2s bands of N, O and F, is left out, so its count can be short.", "Energies are from the Fermi level, and states are counted down to −12 eV, or −17 for Bi 6s. A shell may have gaps between its marks, so its centre is a mean and needn't be a level. Weight in a distant band can pull a mark far out, and the centre too.", "Densities of states are of both spins, and are converged to about 5%, except beside narrow peaks and in dips. Those at the Fermi level are averaged over about 0.1 eV, so beside a steep edge they take in its tail.", "The rest of the states lies in shells that aren't named, such as most elements' outer s, or in no orbital, as between the atoms. Most metals' empty p shells aren't projected on, so their neighbours' counts and shares take in part of that weight.", "These states are calculated without spin–orbit coupling, which would split Bi 6p and Ir 5d."], "values": {"filled_shells": {"Bi 6s": {"electrons_per_atom": 1.8, "centre_eV": -9.63, "lower_mark_eV": -11.6, "upper_mark_eV": -2.5}, "Bi 6p": {"electrons_per_atom": 1.3, "centre_eV": -5.28, "lower_mark_eV": -7.6, "upper_mark_eV": -1.0}, "Ir 5d": {"electrons_per_atom": 6.8, "centre_eV": -3.31, "lower_mark_eV": -7.6, "upper_mark_eV": -0.6}, "O 2p": {"electrons_per_atom": 4.9, "centre_eV": -4.89, "lower_mark_eV": -7.8, "upper_mark_eV": -2.2}}, "states_at_the_fermi_level_per_eV_per_atom": 0.37, "mean_states_per_eV_per_atom_in_ranges_from_the_fermi_level": {"−1.5 to 0 eV": 0.58, "−0.3 to 0 eV": 0.49, "0 to 0.3 eV": 0.27, "0 to 1.5 eV": 0.12}, "shares_at_the_fermi_level_percent": {"Ir 5d": 50, "O 2p": 41, "Bi 6s": 5, "Bi 6p": 2, "the rest": 2}, "states_at_the_fermi_level_per_eV_per_atom_of_its_element": {"Bi 6s": 0.11, "Bi 6p": 0.049, "Ir 5d": 1.01, "O 2p": 0.23}}, "structure": {"origin_choice": 2, "cell": {"a": 10.334}, "sites": [["Bi", "16c", 0, 0, 0], ["Ir", "16d", 0.5, 0.5, 0.5], ["O", "8a", 0.125, 0.125, 0.125], ["O", "48f", 0.4191, 0.125, 0.125]], "relaxed_in": "r²SCAN", "starting_structure": "a calculated one from the Materials Project"}, "ground_state": {"method": "r²SCAN", "program": "our DFT code", "energy_above_hull_meV_per_atom": 0, "magnetic_order": "none"}, "notes_on_the_results": {"notes": ["Within 1.5 eV of the Fermi level the density of states, per eV and atom and averaged over about 0.1 eV, is highest (1.02) at −1.30 eV. It stays above half of that from −1.48 to −0.68 eV. Within 1.5 eV of the Fermi level it is lowest (0.000) at +1.35 eV."]}, "run_times": {"this_property": ["Our DFT code, r²SCAN single point with density of states (22 atoms, 6×6×6 k-mesh, 11×11×11 k-mesh for the density of states): 18 s on 16 vCPUs (AMD EPYC)."]}}